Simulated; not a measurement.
{"formula": "LaMg3Bi3", "space_group": "R-3", "property": "point defect", "of": {"defect": "Al on Mg's site"}, "method": {"name": "HSE06 supercell at one k-point, with the atoms held where r²SCAN+rVV10 left them after a search in PBEsol, and corrected for its size", "program": "VASP 6.6.1, with our DFT code for the band gap and the permittivities, our DFT code for the step to the valence-band top, and pydefect 0.10.1 for the correction", "known_error": "Twenty donors' levels were 0.13 eV from measured ones on average, but the eight deeper than 0.1 eV were 0.3 off and the worst 1.2. Any check of this hybrid's levels against measurement, here or in the notes, used r²SCAN's step from the supercell's highest filled level to the valence-band top. None was repeated with the hybrid's own step, which is used here. That step is calculated in our DFT code, and is taken to be the same in VASP."}, "notes": ["Charges from +1 to −1 were calculated, in a supercell of 56 atoms whose images lie 12.2 Å apart. There, at one mean-value k-point, away from Γ, VASP relaxed eleven defect structures with PBEsol, and then, with r²SCAN+rVV10, the best at each charge that the defect held. A relaxation stops, often at its first step in the second functional, once it is predicted to gain under 4 meV more in the first or 8 meV in the second, and that gain is counted. One that runs out of steps may have up to 50 meV left. The size correction (after Kumagai and Oba) uses a static permittivity of 18 to 24 by axis.", "Only the nearest neighbours are listed, so longer bonds may be left out.", "The remaining notes are on the crystal's structure and ground state.", "Without spin–orbit coupling, the gap in r²SCAN+rVV10 of a compound of Pb, Bi or Po can be far wider than the real one, as it is in PbTe and Bi₂Te₃.", "With spin–orbit coupling a gap in r²SCAN+rVV10 is usually too narrow, so it needn't be nearer the real one than the gap without."], "caution": "Some of these results are doubtful; see the notes after them.", "values": {"host_band_gap_eV": 1.04, "stable_charges": [1, 0], "further_charges_may_be_stable": true, "transition_levels": [{"charges": "+1/0", "above_valence_band_eV": null, "below_conduction_band_eV": null}]}, "structure": {"cell": {"a": 8.25, "c": 22.95}, "sites": [["La", "6c", 0, 0, 0.1663], ["Mg", "18f", 0.0022, 0.3343, 0.6235], ["Bi", "18f", 0.0014, 0.3319, 0.42]], "relaxed_in": "r²SCAN+rVV10", "starting_structure": "a guess, made by putting other elements into another crystal's structure, and relaxing or resizing it with learned potentials"}, "ground_state": {"method": "r²SCAN+rVV10", "program": "our DFT code", "energy_above_hull_meV_per_atom": 0, "magnetic_order": "none"}, "notes_on_the_results": {"notes": ["VASP then ran HSE06 on three of the defect's structures and on the perfect cell, with the atoms held. Those are the states that were stable in r²SCAN or might become so, and the hybrid hasn't tested any other charge. The valence-band top is the perfect cell's highest level, moved by HSE06's own step from its k-point to the true top, and the gap of 1.0 eV is HSE06's by our DFT code. These values leave out spin–orbit coupling, which narrows the ground state's gap by 0.48 eV. The step from the perfect cell's highest filled level to the valence-band top is 0.21 eV, by two HSE06 runs in our DFT code on r²SCAN+rVV10's structures: the perfect supercell at its one k-point, and the crystal's own cell on a k-mesh. Having only one k-point shifts that level, usually downwards through the exact exchange, and counting the step from it cancels that error.", "A carrier is widely spread in the hybrid. In so small a cell its exchange with itself and the size correction then make its level too deep, so that isn't settled.", "As the Fermi level rises through the gap, the defect's charge goes from +1 to 0. (+1/0) isn't settled, and came out 0.90 eV above the valence-band top and 0.14 eV below the conduction-band bottom. No negative state was found to be stable in the gap (though the crossing (0/−1) lies only 0.02 eV inside the conduction band).", "Counting from the valence-band top, the study from r²SCAN+rVV10's energies, in the same gap, has (+1/0) at 0.97 eV.", "At a charge of +1, it has 4 Bi at 2.82 to 2.86 Å and 3 Mg at 3.35 to 3.44 Å, where Mg had 4 Bi at 2.91 to 2.98 Å and 3 Mg at 3.38 to 3.41 Å. At a charge of 0, with one unpaired electron and 64% of the atoms' spin on one Al and four La, it has 4 Bi at 2.85 to 2.92 Å and 3 Mg at 3.29 to 3.38 Å, where Mg had 4 Bi at 2.91 to 2.98 Å and 3 Mg at 3.38 to 3.41 Å.", "At a charge of 0 a carrier has a wide orbital, which in so small a cell gains up to 0.07 eV too much by exchange with itself, so it may be bound that much less.", "Much of the conduction-band bottom lies on La, whose 4f levels r²SCAN+rVV10 misplaces, so the defect's levels are less sure than usual. At a charge of −1 the extra electrons spread widely from each of the search's usual starting structures that settled in PBEsol, whose conduction band lies too low. So four distorted starting structures were relaxed again at a k-point where that band lies 0.06 eV higher. None gave a settled structure with those electrons localised in the gap. A DX centre isn't ruled out."]}, "run_times": {"this_property": ["Our DFT code, r²SCAN single point, 2 runs (14 atoms): 7 s (25 k-points) and 18 s (98 k-points) on 4 vCPUs (AMD EPYC).", "Our DFT code, r²SCAN single point with band energies, 2 runs (14 atoms, 25 k-points): 8 s (bands at 32 k-points) and 15 s (bands at 44 k-points) on 16 vCPUs (AMD EPYC).", "Our DFT code, r²SCAN single point with band energies (14 atoms, 25 k-points, bands at 15 k-points): 11 s on 4 vCPUs (AMD EPYC).", "Our DFT code, HSE06 single point with band energies (14 atoms, 50 k-points, bands at 1 k-point): 2.5 min on 16 vCPUs (AMD EPYC).", "Our DFT code, r²SCAN single point with band energies (14 atoms, 50 k-points, bands at 4 k-points): 26 s on 4 vCPUs (Intel Xeon).", "Our DFT code, r²SCAN DFPT Γ-point phonons, permittivity and Born charges with their ground state (14 atoms, 4×4×4 k-mesh, 6×6×6 k-mesh for the density and further k-points of its own for the field's response): 3.4 min on 16 vCPUs (AMD EPYC).", "pydefect, finite-size charge corrections, 12 runs: 2 to 3 s each on 4 vCPUs, summing to 26 s.", "Our DFT code, HSE06 single point of the perfect supercell for the step to the valence-band top (56 atoms, 1 k-point): 94 s on 16 vCPUs (Intel Xeon).", "Our DFT code, HSE06 single point with band edges for the step to the valence-band top (14 atoms, 64 k-points): 80 s on 16 vCPUs (Intel Xeon).", "Its runs, timed or not, include those on the perfect crystal, and the semilocal search for the defect's structures."]}}